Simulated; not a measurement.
{"material": "amorphous Hf₅₈Si₂₅Nb₁₇ oxide", "nominal_atomic_percent": {"Hf": 18.8, "Nb": 5.51, "O": 67.59, "Si": 8.1}, "how_its_cells_were_made": "The learned potential PET-MAD-S 1.6 cooled 6 melts of about 101 atoms (starting temperature 4000 to 4500 K) at 88 to 98 K/ps, with its pressure corrected to DFT's, to 45% of their starting temperature, and then to 300 K in a few ps. VASP, in r²SCAN+rVV10 without spin, then relaxed each glass's atoms and volume at 0 K. Springs kept the hot anions from pairing. So fast a quench leaves more disorder than a real glass has, and the composition may really crystallise or unmix.", "cells": 6, "density": {"method": "The volume that VASP's r²SCAN+rVV10 gave after the learned potential's quench.", "known_error": "It was 4% from the measured density (root mean square) in 45 oxide glasses and dense films.", "g_per_cm3": 6.53}, "thermal_conductivity": {"method": "Calculated by the harmonic theory of Allen and Feldman, in r²SCAN+rVV10 without spin, by our plane-wave PAW DFT code. That relaxed each cell's atoms again at its volume, to 0.003 eV/Å, and found its force constants by perturbation theory, at 500 eV and Γ. They were interpolated to 4×4×4 wavevectors, with the long-ranged forces of the Born charges. A mode's diffusivity sums its couplings to the others by the heat flux, and we gave that sum's delta function a Gaussian's standard deviation of 1.2 to 1.3 meV, which is four spacings of the lower half of the modes. The modes have Bose–Einstein statistics, and the structure is frozen at every temperature. Anharmonicity, the long free paths of sound waves, any electrons' heat and a film's interfaces are left out.", "known_error": "It usually reads low, and it failed its check on films. For about 55 bulk oxide glasses at room temperature, it gave a median 0.8 of the measured value, and 0.65 to 1.1 for eight in ten. About a quarter of those were measured as diffusivities, which we multiplied by our own heat capacities. For 19 oxide and nitride films the median was 0.8 too, but that range was 0.5 to 1.6, and it predicted the changes between one laboratory's films no better than assuming none. In–Zn and In–Ga–Zn oxides read 0.45 to 0.75, and no oxide of Hf or Zr could be checked. Other temperatures are nearly unchecked, and the cold values can be much lower still, as Si₃N₄'s was at 100 K.", "numerical_tests": "In tests on three to fourteen oxide cells each, other k-points, a higher cutoff or HSE06 moved the value at 300 K by under 2%. Twice the atoms moved Al₂O₃'s by 2%, and SiO₂'s by −1 ± 8%. VASP's force constants, with our own sum, agreed within 3% in two cells.", "cautions": ["Some of these results are doubtful; see the notes after them."], "at_300_k_w_per_m_k": 0.688, "its_standard_error_over_the_cells": 0.01, "by_cell_at_300_k_w_per_m_k": {"1": 0.733, "2": 0.659, "3": 0.662, "4": 0.724, "5": 0.687, "6": 0.66}, "thermal_diffusivity_at_300_k_mm2_per_s": 0.307, "by_temperature_w_per_m_k": {"100 K": 0.351, "150 K": 0.475, "200 K": 0.567, "250 K": 0.636, "300 K": 0.688, "400 K": 0.756, "500 K": 0.796, "600 K": 0.821}, "notes_on_the_results": {"cautions": ["In cells 1 and 2, some interpolated modes away from Γ are imaginary, and are left out."]}}, "minimum_thermal_conductivity": {"method": "Cahill and Pohl's formula, for comparison, with the speeds of sound from Voigt's averages of VASP's r²SCAN+rVV10 elastic constants. For those a learned potential proposed how the ions follow a strain.", "known_error": "For about 75 oxides and nitrides, the value at 300 K was a median 1.0 times the measured one, and 0.7 to 1.6 for eight in ten. Such cells' Young's moduli average about a fifth under the measured ones, so the speeds are probably a tenth low.", "longitudinal_and_transverse_speeds_km_per_s": [4.47, 2.46], "at_300_k_w_per_m_k": 0.86, "at_high_temperature_w_per_m_k": 0.94}, "thermodynamics": {"method": "Our harmonic sums over the same r²SCAN+rVV10 modes of our DFT code, at constant volume.", "known_error": "They weren't checked against measurements. They leave out anharmonicity, expansion, the glass transition and the configurational entropy.", "heat_capacity_j_per_g_k": {"100 K": 0.142, "150 K": 0.212, "200 K": 0.267, "250 K": 0.31, "300 K": 0.343, "400 K": 0.388, "500 K": 0.416, "600 K": 0.433}, "vibrational_entropy_at_300_k_j_per_k_and_mole_of_atoms": 18.8, "zero_point_energy_mev_per_atom": 77.3}, "vibrations": {"method": "Our sums over the same harmonic r²SCAN+rVV10 modes and Allen–Feldman diffusivities of our DFT code, with the cells pooled. A participation ratio is 1 where all atoms share a mode's energy equally.", "known_error": "They weren't checked against measurements. In four cells of various glasses, VASP's wavenumbers agreed within about 5 cm⁻¹ (root mean square). So small a cell describes the lowest band poorly, and overstates a localised mode's participation ratio.", "columns": ["per cent of the modes", "their mean diffusivity in mm²/s", "per cent of the conductivity at 300 K", "their mean participation ratio at Γ", "per cent of the infrared intensity at Γ, by the Born charges of every cell"], "by_wavenumber_per_cm": {"0 to 100": [9.2, 0.545, 22.7, 0.22, 0.6], "100 to 200": [17.2, 0.349, 26.3, 0.33, 3.6], "200 to 300": [15.0, 0.257, 15.7, 0.37, 8.3], "300 to 400": [13.1, 0.257, 12.3, 0.34, 15.4], "400 to 500": [12.4, 0.231, 9.1, 0.29, 15.2], "500 to 600": [9.6, 0.224, 5.7, 0.24, 13.9], "600 to 700": [6.5, 0.278, 3.9, 0.22, 11.2], "700 to 800": [4.9, 0.263, 2.2, 0.17, 8.1], "800 to 900": [4.4, 0.186, 1.1, 0.14, 7.8], "900 to 1000": [4.4, 0.142, 0.6, 0.1, 8.2], "1000 to 1100": [2.5, 0.158, 0.3, 0.07, 5.6], "1100 to 1200": [0.7, 0.075, 0.0, 0.04, 2.1]}}, "dielectric_response": {"method": "Perturbation theory in r²SCAN+rVV10 by our DFT code, on a shifted 2×2×2 mesh, with the ions' part from the harmonic modes at Γ. One soft mode can dominate that part in a cell, so these are medians over every cell.", "known_error": "These weren't themselves checked against measurements. In 356 oxide cells both constants were a median 2% above those of a method in VASP, whose static constant erred by about 25% against measured oxides. That one was 1.6 to 1.8 times too high for five of nine films with much La or Zr, and only 0.4 to 0.6 of the four highest measured constants, those of Nb₂O₅, SrTa₂O₆, LaLuO₃ and a bismuth borate.", "electronic_dielectric_constant": 3.73, "static_dielectric_constant": 14.5, "mean_born_charges_e": {"Hf": 4.91, "Nb": 5.55, "O": -2.25, "Si": 3.64}}, "run_times": ["r²SCAN+rVV10 relaxation, perturbation theory with a field and Allen–Feldman sums in our DFT code, 6 runs (98 to 102 atoms): 676 to 845 s each on 16 vCPUs (AMD EPYC)."]}